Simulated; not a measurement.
{"formula": "Mg2ScNbN4", "space_group": "P2/m", "property": "Bader charges", "method": {"name": "r²SCAN, with Bader's analysis of the density", "program": "our DFT code", "known_error": "In our tests on over 100 crystals, our DFT code's and VASP's mean charges of an element differed by 0.01 e in the median, and by about 0.3 e at most, in perchlorates, where our DFT code's match a calculation with all the electrons."}, "notes": ["A Bader charge is not an oxidation state: in a salt it's usually smaller, and in an alloy it also counts how the atoms share the space.", "Our own script averages the atoms' charges, and gives any maximum of the density on a bond between two like atoms of a non-metal or metalloid to those atoms."], "values": {"mean_charges_e": {"Mg": 1.72, "Sc": 1.89, "Nb": 2.42, "N": -1.94}, "mean_basin_volumes_Å3": {"Mg": 4.8, "Sc": 8.2, "Nb": 9.7, "N": 14.5}}, "structure": {"cell": {"a": 5.357, "b": 3.126, "c": 5.408, "beta": 109.3}, "sites": [["Mg", "1a", 0, 0, 0], ["Mg", "1f", 0, 0.5, 0.5], ["Sc", "1e", 0.5, 0.5, 0], ["Nb", "1g", 0.5, 0, 0.5], ["N", "2m", 0.2645, 0, 0.7416], ["N", "2n", 0.2653, 0.5, 0.265]], "relaxed_in": "r²SCAN", "starting_structure": "a calculated one from the Alexandria database"}, "ground_state": {"method": "r²SCAN", "program": "our DFT code", "energy_above_hull_meV_per_atom": 33, "magnetic_order": "none"}, "notes_on_the_results": {"notes": ["The remaining notes are on the crystal's structure and ground state.", "At its size, the gap in r²SCAN is typically 20 to 40% too narrow, by our tests, and can be under half the real one."]}, "run_times": {"this_property": ["Our DFT code, r²SCAN single point with Bader charges (8 atoms, 420 k-points): 14 s on 4 vCPUs (AMD EPYC)."]}}